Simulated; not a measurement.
{"material": "V₃Sn on CdSe(000-1)", "family": "metallic compounds on III–V and II–VI semiconductors", "design": {"semiconductor": "CdSe", "face": "(000-1)", "contact": "V3Sn"}, "name": "V₃Sn on CdSe(000-1)", "semiconductor": "CdSe", "semiconductor_face": "(000-1)", "contact": "V3Sn", "contact_structure": "relaxed from COD 1540204", "contact_space_group": "Pm-3n", "spin": "none, so any magnetic order is left out", "terminating_element": null, "segregated_element": null, "method": "Periodic cells of alternating semiconductor and contact, each with two interfaces and its own orientation of the contact, which takes the strain. The learned potential PET-MAD chose each cell's endings and arrangement. Our DFT code then relaxed all but the semiconductor's middle in r²SCAN (PAW, 480 eV). A barrier joins r²SCAN's Fermi level to the bulk's HSE06 band edges through the electrostatic potential in that middle, with spin–orbit coupling in the valence edge. It is the named face's, and the interface energy is the mean of that face's and the opposite one's. The interface energy is against the bulk semiconductor and the strained contact, whose strain energy is the learned potential's, at the chemical potentials given, which are in the middle of any range that is left free, and against the pure element for any added atoms. That with no reservoir has each cell at the potentials that favour it least, of those that the two crystals allow. A relaxation has settled once its forces are under 0.12 eV/Å and the next step promises under 0.03 eV, or once they are under 0.35 eV/Å and two steps have gained under 0.03 eV.", "check_against_measurements": {"summary": "This method failed its comparison with measurements on such contacts. Against 47 published barriers of cleanly laid contacts on III–V crystals, nearly all pure metals and two on an antimony-covered face, it was 0.30 eV off (root mean square), and 0.19 eV too low on average. The difference between two contacts on one crystal was 0.22 eV off, which is worse than the 0.17 eV of predicting none, though the difference between two semiconductors under one metal did beat that. These compounds, the ordered alloys and interface energies are unchecked. So these values are this method's, and aren't known to be a real contact's.", "properties": {}}, "notes": ["with one cell, the barrier is that of the arrangement found, and another search could give a different one", "on this polar face the barrier is rough, as the potential's slope in the semiconductor's middle is followed in a straight line to the face", "every interface is clean and at 0 K; the search lets the outer 3 to 4 Å of each crystal mix, which for a reactive metal can take up most or all of the contact, as that may be only 11 Å thick", "the search is short and can miss the lowest arrangement, and the barriers have no image lowering or band bending", "the k-mesh is shifted to leave out the zone's centre, so states at a band's very edge aren't sampled; a negative barrier means that the Fermi level lies in the band, and its size is rough", "VASP supplied the band edges' small steps from the k-mesh to the true extrema, and the spin–orbit shift", "the search could add or remove outer atoms, so the element that meets the contact needn't be the one that usually ends this face", "the comparison with measurements above has no II–VI crystal; in a separate one, electron barriers on ZnS, ZnTe and CdTe were nearly 0.4 eV too low"], "caution": "Some of these results are doubtful; see the notes after them.", "electron_barrier_eV": 0.37, "hole_barrier_eV": 1.05, "hse06_band_gap_eV": 1.41, "interface_energy_J_per_m2": 0.64, "interface_energy_with_no_reservoir_J_per_m2": 1.2, "values_are": "means over the cells", "cells_without_a_result": 0, "barrier_standard_error_eV": 0.14, "barrier_standard_error_is": "from the 0.14 eV by which such a contact's cells usually scatter", "chemical_potentials_against_the_elements_eV": {"Cd": -0.76, "Se": -0.76, "V": -0.09, "Sn": -0.27}, "cells": [{"contact_face": "(111)", "contact_strains_percent": [-4.9, -4.9], "area_angstrom2": 114.5, "formula": "Cd48Se57Sn23V81", "electron_barrier_eV": 0.37, "hole_barrier_eV": 1.05, "interface_energy_J_per_m2": 0.64, "rough_electron_barrier_at_the_opposite_face_eV": -0.27, "depth_of_the_deepest_atom_whose_bonding_differs_from_the_bulks_angstrom": 4.1, "k_mesh": [4, 4, 1], "largest_force_eV_per_angstrom": 0.032, "relaxation_settled": true, "thickest_mixed_layer_angstrom": 0.0, "contact_atoms": 104, "contact_atoms_over_3.6_angstrom_from_the_semiconductors": 63, "structure_from_the_learned_potential": {"lattice_angstrom": [[8.692, 7.528, 0.0], [-10.865, 3.764, 0.0], [-1.444, -1.611, 39.707]], "species": ["V", "V", "V", "V", "V", "V", "V", "V", "V", "Sn", "Sn", "Sn", "V", "V", "V", "V", "V", "V", "V", "V", "V", "Sn", "V", "Sn", "V", "V", "V", "V", "V", "V", "V", "V", "Se", "Se", "Se", "Se", "Se", "Se", "Se", "Se", "Cd", "Cd", "Cd", "Cd", "Cd", "Cd", "Cd", "Se", "Se", "Se", "Se", "Se", "Se", "Se", "Cd", "Cd", "Cd", "Cd", "Cd", "Cd", "Cd", "Se", "Se", "Se", "Se", "Se", "Se", "Se", "Cd", "Cd", "Cd", "Cd", "Cd", "Cd", "Cd", "Se", "Se", "Se", "Se", "Se", "Se", "Se", "Cd", "Cd", "Cd", "Cd", "Cd", "Cd", "Cd", "Se", "Se", "Se", "Se", "Se", "Se", "Se", "Cd", "Cd", "Cd", "Cd", "Cd", "Cd", "Cd", "Se", "Se", "Se", "Se", "Se", "Se", "Se", "Cd", "Cd", "Cd", "Cd", "Cd", "Cd", "Cd", "Se", "Se", "Se", "Se", "Se", "Se", "Se", "Cd", "Cd", "Cd", "Cd", "Cd", "Cd", "Se", "Se", "Se", "Se", "Se", "Se", "Se", "V", "V", "V", "V", "V", "V", "V", "V", "V", "Sn", "Sn", "Sn", "V", "V", "V", "V", "V", "V", "V", "V", "V", "Sn", "Sn", "Sn", "V", "V", "V", "V", "V", "V", "V", "V", "V", "Sn", "Sn", "Sn", "V", "V", "V", "V", "V", "V", "V", "V", "V", "Sn", "Sn", "Sn", "V", "V", "V", "V", "V", "V", "V", "V", "V", "Sn", "Sn", "Sn", "V", "V", "V", "V", "V", "V", "V", "V", "V", "Sn", "Sn", "Sn"], "cartesian_positions_angstrom": [[-1.948, 5.688, -16.27], [1.998, 7.882, -16.17], [-4.684, 2.083, -16.131], [4.56, 7.008, -16.13], [1.925, 3.436, -16.107], [-2.413, 8.329, -16.108], [-8.497, 4.626, -16.068], [-0.148, 1.638, -16.024], [-4.339, 6.568, -16.038], [7.194, 6.837, -15.456], [-5.88, 4.421, -15.496], [0.604, 5.689, -15.348], [6.124, 4.542, -14.393], [-2.809, 1.478, -14.689], [-0.604, 8.056, -14.734], [-3.33, 4.337, -14.717], [3.813, 2.887, -14.601], [3.22, 5.564, -14.632], [1.498, 9.778, -14.647], [-1.133, 10.791, -14.63], [-0.842, 3.656, -14.365], [3.455, 8.106, -13.77], [-2.138, 6.416, -13.889], [1.349, 2.141, -13.674], [5.559, 6.55, -13.325], [-2.583, 9.291, -13.318], [-5.05, 5.862, -13.344], [-4.901, 3.135, -13.321], [-7.536, 4.147, -13.353], [-0.986, 0.913, -13.336], [1.011, 7.179, -13.156], [1.756, 4.727, -12.921], [4.23, 4.412, -12.621], [-2.527, 2.844, -12.673], [-0.106, 9.517, -12.643], [-0.592, 5.299, -12.321], [-3.544, 7.356, -12.131], [-5.94, 4.402, -11.522], [7.233, 6.94, -11.488], [2.116, 6.603, -11.058], [4.198, 7.338, -9.264], [0.186, 7.364, -9.245], [-4.221, 7.667, -9.346], [-6.619, 3.913, -8.934], [-2.22, 3.737, -8.82], [2.117, 3.858, -9.981], [8.652, 7.503, -9.129], [-8.832, 5.223, -8.53], [4.329, 4.826, -8.505], [-4.332, 5.156, -8.397], [-1.981, 8.724, -8.473], [-2.329, 1.168, -8.441], [0.058, 4.861, -8.402], [2.205, 8.903, -8.371], [-8.692, 5.018, -5.757], [4.346, 5.018, -5.757], [-4.346, 5.018, -5.757], [-2.173, 8.782, -5.757], [-2.173, 1.255, -5.757], [0.0, 5.018, -5.757], [2.173, 8.782, -5.757], [-6.519, 3.764, -4.877], [-4.346, 7.528, -4.877], [-2.173, 3.764, -4.877], [0.0, 7.528, -4.877], [0.0, 0.0, -4.877], [2.173, 3.764, -4.877], [4.346, 7.528, -4.877], [-6.519, 3.764, -2.212], [-4.346, 7.528, -2.212], [-2.173, 3.764, -2.212], [0.0, 7.528, -2.212], [0.0, 0.0, -2.212], [2.173, 3.764, -2.212], [4.346, 7.528, -2.212], [-8.692, 5.018, -1.332], [4.346, 5.018, -1.332], [-4.346, 5.018, -1.332], [-2.173, 8.782, -1.332], [-2.173, 1.255, -1.332], [0.0, 5.018, -1.332], [2.173, 8.782, -1.332], [-8.692, 5.018, 1.332], [4.346, 5.018, 1.332], [-4.346, 5.018, 1.332], [-2.173, 8.782, 1.332], [-2.173, 1.255, 1.332], [0.0, 5.018, 1.332], [2.173, 8.782, 1.332], [-6.519, 3.764, 2.212], [-4.346, 7.528, 2.212], [-2.173, 3.764, 2.212], [0.0, 7.528, 2.212], [0.0, 0.0, 2.212], [2.173, 3.764, 2.212], [4.346, 7.528, 2.212], [-6.519, 3.764, 4.877], [-4.346, 7.528, 4.877], [-2.173, 3.764, 4.877], [0.0, 7.528, 4.877], [0.0, 0.0, 4.877], [2.173, 3.764, 4.877], [4.346, 7.528, 4.877], [-8.692, 5.018, 5.757], [4.346, 5.018, 5.757], [-4.346, 5.018, 5.757], [-2.173, 8.782, 5.757], [-2.173, 1.255, 5.757], [0.0, 5.018, 5.757], [2.173, 8.782, 5.757], [-8.676, 5.175, 8.431], [4.175, 4.989, 8.42], [-4.275, 5.026, 8.437], [-2.192, 8.711, 8.366], [-2.217, 1.323, 8.411], [0.138, 4.817, 8.385], [2.197, 8.839, 8.447], [8.659, 7.494, 9.04], [0.022, 7.439, 9.082], [-4.396, 7.566, 9.3], [-2.128, 3.806, 9.409], [2.189, 3.748, 9.61], [-6.505, 3.83, 9.315], [4.371, 7.528, 9.376], [-2.748, 10.591, 11.516], [-0.1, 6.937, 11.609], [-4.244, 7.977, 11.915], [-1.375, 4.422, 11.995], [5.271, 7.029, 11.837], [-6.913, 4.092, 11.912], [-0.295, 9.892, 12.164], [-0.488, 1.824, 12.41], [-4.296, 5.187, 12.627], [2.456, 6.605, 12.655], [2.89, 2.783, 13.938], [-3.711, 1.617, 13.996], [-1.588, 7.685, 14.11], [7.224, 7.728, 14.287], [-1.198, 10.51, 14.395], [-3.945, 6.809, 14.56], [0.586, 6.259, 14.444], [-5.946, 5.012, 14.554], [0.483, 1.83, 14.554], [3.183, 5.278, 14.6], [-3.385, 4.109, 14.633], [2.647, 8.072, 14.616], [5.817, 5.428, 15.0], [-7.309, 2.81, 15.084], [-0.789, 4.089, 15.144], [-2.51, 9.1, 15.94], [-6.409, 6.912, 15.93], [1.808, 4.019, 15.952], [4.456, 7.582, 15.987], [0.086, 8.092, 15.964], [-2.119, 1.844, 16.001], [-8.525, 5.063, 15.984], [-4.736, 2.8, 16.023], [-2.088, 6.282, 16.067], [-0.054, 0.323, 16.716], [2.101, 6.543, 16.754], [-4.433, 5.331, 16.802], [-4.116, 7.944, 17.402], [4.259, 5.06, 17.406], [-6.8, 4.259, 17.459], [-0.126, 10.079, 17.444], [2.382, 9.144, 17.455], [6.265, 6.795, 17.446], [-0.275, 5.531, 17.498], [0.228, 2.9, 17.485], [-2.31, 3.781, 17.488], [-3.69, 1.552, 18.246], [-1.507, 7.866, 18.213], [2.866, 2.828, 18.216], [-2.846, 5.634, 19.005], [-9.4, 4.378, 19.016], [3.627, 6.86, 19.002], [-5.407, 6.523, 19.028], [-1.078, 1.481, 19.002], [1.098, 7.743, 19.009], [-4.908, 3.845, 19.028], [-2.736, 10.17, 19.002], [1.617, 5.094, 19.017], [5.743, 5.342, 19.72], [-0.767, 4.06, 19.785], [-7.297, 2.814, 19.733], [-7.0, 5.401, 20.51], [6.023, 7.918, 20.529], [-0.5, 6.681, 20.513], [-3.026, 7.563, 20.506], [1.361, 2.519, 20.56], [3.475, 8.771, 20.525], [-3.168, 3.009, 20.56], [-1.004, 9.344, 20.493], [3.364, 4.257, 20.545], [-4.388, 5.327, 21.265], [-0.081, 0.338, 21.321], [2.107, 6.546, 21.286], [-3.625, 9.427, 22.021], [0.772, 4.311, 22.1], [-5.749, 3.095, 22.008], [4.712, 6.459, 22.036], [-1.77, 5.306, 22.028], [-8.336, 4.002, 21.994], [-5.585, 7.612, 21.976], [-1.305, 2.623, 22.076], [0.892, 8.862, 21.974], [-3.682, 1.484, 22.84], [-1.51, 7.932, 22.784], [2.95, 2.771, 22.88]]}, "structure_relaxed_in_r2scan": {"lattice_angstrom": [[8.692, 7.528, 0.0], [-10.865, 3.764, 0.0], [-1.46, -1.66, 39.675]], "species": ["V", "V", "V", "V", "V", "V", "V", "V", "V", "Sn", "Sn", "Sn", "V", "V", "V", "V", "V", "V", "V", "V", "V", "Sn", "V", "Sn", "V", "V", "V", "V", "V", "V", "V", "V", "Se", "Se", "Se", "Se", "Se", "Se", "Se", "Se", "Cd", "Cd", "Cd", "Cd", "Cd", "Cd", "Cd", "Se", "Se", "Se", "Se", "Se", "Se", "Se", "Cd", "Cd", "Cd", "Cd", "Cd", "Cd", "Cd", "Se", "Se", "Se", "Se", "Se", "Se", "Se", "Cd", "Cd", "Cd", "Cd", "Cd", "Cd", "Cd", "Se", "Se", "Se", "Se", "Se", "Se", "Se", "Cd", "Cd", "Cd", "Cd", "Cd", "Cd", "Cd", "Se", "Se", "Se", "Se", "Se", "Se", "Se", "Cd", "Cd", "Cd", "Cd", "Cd", "Cd", "Cd", "Se", "Se", "Se", "Se", "Se", "Se", "Se", "Cd", "Cd", "Cd", "Cd", "Cd", "Cd", "Cd", "Se", "Se", "Se", "Se", "Se", "Se", "Se", "Cd", "Cd", "Cd", "Cd", "Cd", "Cd", "Se", "Se", "Se", "Se", "Se", "Se", "Se", "V", "V", "V", "V", "V", "V", "V", "V", "V", "Sn", "Sn", "Sn", "V", "V", "V", "V", "V", "V", "V", "V", "V", "Sn", "Sn", "Sn", "V", "V", "V", "V", "V", "V", "V", "V", "V", "Sn", "Sn", "Sn", "V", "V", "V", "V", "V", "V", "V", "V", "V", "Sn", "Sn", "Sn", "V", "V", "V", "V", "V", "V", "V", "V", "V", "Sn", "Sn", "Sn", "V", "V", "V", "V", "V", "V", "V", "V", "V", "Sn", "Sn", "Sn"], "cartesian_positions_angstrom": [[-1.941, 5.732, -16.276], [2.001, 7.912, -16.141], [-4.641, 2.148, -16.142], [4.551, 7.068, -16.116], [1.938, 3.471, -16.088], [-2.431, 8.384, -16.113], [-8.468, 4.649, -16.05], [-0.14, 1.643, -16.047], [-4.337, 6.614, -16.041], [7.164, 6.875, -15.494], [-5.846, 4.459, -15.53], [0.607, 5.718, -15.406], [6.172, 4.541, -14.368], [-2.806, 1.53, -14.699], [-0.594, 8.073, -14.765], [-3.283, 4.368, -14.717], [3.808, 2.883, -14.604], [3.212, 5.669, -14.651], [1.52, 9.826, -14.703], [-1.186, 10.862, -14.624], [-0.834, 3.693, -14.35], [3.462, 8.21, -13.78], [-2.148, 6.475, -13.916], [1.331, 2.152, -13.649], [5.552, 6.598, -13.369], [-2.666, 9.322, -13.348], [-5.054, 5.817, -13.338], [-4.917, 3.292, -13.271], [-7.483, 4.223, -13.392], [-1.011, 0.898, -13.333], [1.002, 7.228, -13.197], [1.764, 4.74, -12.974], [4.229, 4.472, -12.675], [-2.503, 2.885, -12.674], [-0.117, 9.565, -12.721], [-0.571, 5.345, -12.365], [-3.53, 7.339, -12.099], [-6.028, 4.462, -11.456], [7.169, 6.961, -11.468], [2.119, 6.664, -11.104], [4.208, 7.288, -9.272], [0.219, 7.316, -9.231], [-4.268, 7.683, -9.295], [-6.637, 3.887, -8.892], [-2.2, 3.737, -8.762], [2.013, 3.693, -10.244], [8.646, 7.473, -9.117], [-8.85, 5.191, -8.487], [4.268, 4.787, -8.494], [-4.33, 5.141, -8.384], [-1.972, 8.683, -8.466], [-2.331, 1.159, -8.42], [0.097, 4.815, -8.399], [2.227, 8.874, -8.357], [-8.692, 5.018, -5.757], [4.346, 5.018, -5.757], [-4.346, 5.018, -5.757], [-2.173, 8.782, -5.757], [-2.173, 1.255, -5.757], [0.0, 5.018, -5.757], [2.173, 8.782, -5.757], [-6.519, 3.764, -4.877], [-4.346, 7.528, -4.877], [-2.173, 3.764, -4.877], [0.0, 7.528, -4.877], [0.0, 0.0, -4.877], [2.173, 3.764, -4.877], [4.346, 7.528, -4.877], [-6.519, 3.764, -2.212], [-4.346, 7.528, -2.212], [-2.173, 3.764, -2.212], [0.0, 7.528, -2.212], [0.0, 0.0, -2.212], [2.173, 3.764, -2.212], [4.346, 7.528, -2.212], [-8.692, 5.018, -1.332], [4.346, 5.018, -1.332], [-4.346, 5.018, -1.332], [-2.173, 8.782, -1.332], [-2.173, 1.255, -1.332], [0.0, 5.018, -1.332], [2.173, 8.782, -1.332], [-8.692, 5.018, 1.332], [4.346, 5.018, 1.332], [-4.346, 5.018, 1.332], [-2.173, 8.782, 1.332], [-2.173, 1.255, 1.332], [0.0, 5.018, 1.332], [2.173, 8.782, 1.332], [-6.519, 3.764, 2.212], [-4.346, 7.528, 2.212], [-2.173, 3.764, 2.212], [0.0, 7.528, 2.212], [0.0, 0.0, 2.212], [2.173, 3.764, 2.212], [4.346, 7.528, 2.212], [-6.519, 3.764, 4.877], [-4.346, 7.528, 4.877], [-2.173, 3.764, 4.877], [0.0, 7.528, 4.877], [0.0, 0.0, 4.877], [2.173, 3.764, 4.877], [4.346, 7.528, 4.877], [-8.692, 5.018, 5.757], [4.346, 5.018, 5.757], [-4.346, 5.018, 5.757], [-2.173, 8.782, 5.757], [-2.173, 1.255, 5.757], [0.0, 5.018, 5.757], [2.173, 8.782, 5.757], [-8.651, 5.163, 8.446], [4.2, 5.014, 8.435], [-4.266, 5.072, 8.47], [-2.224, 8.729, 8.377], [-2.221, 1.351, 8.418], [0.128, 4.816, 8.389], [2.184, 8.865, 8.45], [8.664, 7.522, 9.016], [0.013, 7.443, 9.014], [-4.4, 7.6, 9.392], [-2.125, 3.824, 9.433], [2.198, 3.757, 9.575], [-6.482, 3.839, 9.34], [4.358, 7.562, 9.35], [-2.728, 10.591, 11.499], [-0.081, 7.066, 11.581], [-4.31, 8.04, 12.053], [-1.225, 4.468, 12.007], [5.317, 7.126, 11.824], [-6.858, 3.993, 11.988], [-0.282, 9.843, 12.115], [-0.438, 1.817, 12.42], [-4.288, 5.165, 12.619], [2.492, 6.568, 12.594], [2.866, 2.747, 13.971], [-3.691, 1.598, 13.993], [-1.616, 7.699, 14.119], [7.282, 7.746, 14.24], [-1.253, 10.282, 14.406], [-3.963, 6.723, 14.557], [0.674, 6.325, 14.411], [-5.926, 5.013, 14.562], [0.475, 1.9, 14.599], [3.132, 5.278, 14.607], [-3.387, 4.095, 14.634], [2.591, 8.029, 14.585], [5.822, 5.375, 14.968], [-7.32, 2.82, 15.079], [-0.787, 4.157, 15.148], [-2.524, 9.062, 16.001], [-6.43, 6.868, 15.964], [1.793, 4.012, 16.007], [4.452, 7.524, 15.947], [0.085, 8.111, 15.98], [-2.082, 1.84, 15.966], [-8.534, 5.055, 16.009], [-4.746, 2.793, 16.012], [-2.119, 6.298, 16.075], [-0.04, 0.295, 16.701], [2.089, 6.553, 16.768], [-4.438, 5.3, 16.817], [-4.117, 7.894, 17.376], [4.217, 5.046, 17.362], [-6.809, 4.263, 17.438], [-0.126, 10.054, 17.435], [2.383, 9.133, 17.42], [6.269, 6.795, 17.386], [-0.28, 5.537, 17.488], [0.224, 2.87, 17.433], [-2.309, 3.789, 17.464], [-3.678, 1.541, 18.204], [-1.506, 7.851, 18.235], [2.851, 2.812, 18.238], [-2.84, 5.625, 18.993], [-9.393, 4.357, 19.012], [3.641, 6.86, 18.985], [-5.428, 6.508, 19.016], [-1.079, 1.458, 18.98], [1.088, 7.743, 19.009], [-4.905, 3.814, 19.019], [-2.749, 10.146, 18.974], [1.607, 5.086, 19.004], [5.733, 5.328, 19.659], [-0.772, 4.04, 19.74], [-7.294, 2.806, 19.715], [-7.004, 5.383, 20.507], [6.028, 7.892, 20.489], [-0.485, 6.648, 20.499], [-3.057, 7.555, 20.484], [1.33, 2.51, 20.559], [3.479, 8.765, 20.488], [-3.165, 3.019, 20.518], [-0.995, 9.348, 20.476], [3.365, 4.272, 20.515], [-4.396, 5.312, 21.234], [-0.082, 0.313, 21.302], [2.106, 6.546, 21.268], [-3.644, 9.402, 21.966], [0.754, 4.314, 22.031], [-5.719, 3.063, 21.97], [4.709, 6.47, 21.972], [-1.787, 5.304, 21.963], [-8.337, 4.028, 21.968], [-5.601, 7.59, 21.904], [-1.303, 2.592, 22.017], [0.871, 8.839, 21.942], [-3.658, 1.474, 22.795], [-1.529, 7.92, 22.742], [2.928, 2.785, 22.856]]}}], "notes_on_the_results": {"notes": ["in cell 1 the two interfaces together are rich in the semiconductor's anions, as the search could choose among a face's endings and add atoms; a real contact with fewer to draw on could have another barrier", "the search could add or remove atoms at the chemical potentials given, as if from a reservoir, and the interface energy includes what that gained; had the two crystals been their only source, with pure elements left over, the same cells would give 1.20 J/m², or less if those elements reacted in turn", "the calculated gap is 0.2 to 0.4 eV narrower than the measured one"]}, "run_times": ["structure search with the learned potential PET-MAD (209 atoms): 801 s on 16 vCPUs (Intel Xeon).", "r²SCAN relaxation in our DFT code (209 atoms): 514 s on 60 vCPUs (AMD EPYC).", "r²SCAN single point in our DFT code (209 atoms): 1,415 s on 60 vCPUs (AMD EPYC)."]}